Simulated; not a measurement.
{"formula": "Pd8In2Se", "space_group": "P4/mmm", "property": "electron–phonon coupling and superconductivity", "method": {"name": "Harmonic phonons and their coupling to the electrons by linear response in r²SCAN, without spin–orbit coupling, and then the isotropic Eliashberg equations, with an assumed μ* of 0.13, the conventional value (arXiv:cond-mat/9604124), which we take at the phonons' root mean square energy", "program": "dft", "known_error": "In our tests on 39 superconductors it gave 0.3 to 5.5 times the measured transition temperature, and typically 1.3 times, on 20 its λ was typically 1.5 times the value inferred from experiment, and a few metals that hardly superconduct, or don't, got transitions of up to 12 K."}, "notes": ["The mesh of phonons stands for a supercell 11 Å wide. The electrons' smearing of 0.4 eV, with which the phonons were calculated, can hide a weak charge-density wave. For the sums over the Fermi surface, the phonons and their coupling were interpolated onto a much denser mesh.", "A transition temperature of zero means that none was found down to 0.1 K."], "caution": "Some of these results are doubtful; see the notes after them.", "structure": {"cell": {"a": 4.031, "c": 11.032}, "sites": [["Pd", "2e", 0, 0.5, 0.5], ["Pd", "2g", 0, 0, 0.3204], ["Pd", "4i", 0, 0.5, 0.1414], ["In", "2h", 0.5, 0.5, 0.3232], ["Se", "1a", 0, 0, 0]], "relaxed_in": "r²SCAN", "starting_structure": "a calculated one from the Materials Project"}, "values": {"electron_phonon_coupling_lambda": 0.2, "lambda_by_the_element_that_moves": {"Pd": 0.15, "In": 0.03, "Se": 0.02}, "three_lowest_branches_share_of_lambda_percent": 29, "most_strongly_coupled_share_of_the_zone_that_gives_half_of_lambda_percent": 37, "superconducting_temperature_K": 0.0, "superconducting_temperature_at_other_mu_star_K": {"0.10": 0, "0.16": 0}, "superconducting_temperature_anisotropic_K": 0.0, "sommerfeld_coefficient_with_phonon_enhancement_mJ_per_K2_per_mol_of_formula_units": 8.7, "states_of_both_spins_at_fermi_level_per_eV_per_atom": 0.28, "plasma_energy_eV": 3.0, "root_mean_square_fermi_speed_1e6_m_per_s": 0.44, "coupling_weighted_logarithmic_mean_phonon_energy_meV": 12, "coupling_weighted_root_mean_square_phonon_energy_meV": 15, "lambda_times_mean_square_phonon_energy_meV2": 43, "phonon_energy_below_which_half_of_lambda_lies_meV": 12, "highest_phonon_energy_meV": 28}, "ground_state": {"method": "r²SCAN", "program": "dft", "energy_above_hull_meV_per_atom": 0, "magnetic_order": "none"}, "notes_on_the_results": {"notes": ["With an eighth of the points on the mesh for the Fermi surface, λ comes out 1% higher. The full mesh's density of states is within 3% of the converged one. The phonons' own mesh wasn't refined. The phonons were calculated directly at none of the wavevectors that would double the primitive cell, so an instability there could be missed."]}, "run_times": {"this_property": ["r²SCAN single point, 2 runs (11 atoms): 6 s (50 k-points) and 14 s (486 k-points) on 4 vCPUs (AMD EPYC).", "r²SCAN relaxation (11 atoms, 200 k-points, 3 steps): 6 s on 16 vCPUs (Intel Xeon).", "r²SCAN DFPT electron–phonon coupling with its ground state, Boltzmann resistivity and Eliashberg equations (11 atoms, 243 k-points, 9-point q-mesh, 4,608-point fine k- and q-mesh): 22 min on 60 vCPUs (Intel Xeon).", "Together these used 22 vCPU-hours."]}}